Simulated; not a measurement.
{"formula": "SiC", "space_group": "R3m", "property": "electronic permittivity and Born charges", "method": {"name": "HSE06 perturbation theory, with the ions held, on the structure from r²SCAN", "program": "dft", "known_error": "In our tests of HSE06 on 19 crystals without moments, the electronic permittivity was typically 2% from the measured one, and at worst 35% too low."}, "notes": ["The indices and the reflectance, at normal incidence, hold well below the gap and above the vibrations, and the polarisability is by Clausius and Mossotti's relation. A single permittivity is a mean over directions, and the single index and the reflectance follow from the mean electronic permittivity. The principal indices are listed lowest first, and the birefringence is their spread.", "Tensors have x along a and y in the plane of a and b, and a Born tensor is that of the atom at its site's listed position, with a row for each direction of the field. An element's sites are numbered in the structure's order.", "The structure's stability wasn't tested in HSE06.", "The remaining notes are on the crystal's structure and ground state.", "The gap in r²SCAN is typically 20 to 30% too narrow, by our tests."], "values": {"electronic_permittivity": 6.45, "refractive_index": 2.54, "principal_refractive_indices": [2.528, 2.528, 2.563], "birefringence": 0.036, "reflectance_below_the_gap": 0.189, "electronic_polarisability_Å3_per_formula_unit": 3.18, "electronic_permittivity_tensor": [[6.39, 0, 0], [0, 6.39, 0], [0, 0, 6.57]], "born_charges_e": [{"site": "Si1", "mean": 2.75, "tensor": [[2.73, 0, 0], [0, 2.73, 0], [0, 0, 2.79]]}, {"site": "Si2", "mean": 2.77, "tensor": [[2.71, 0, 0], [0, 2.71, 0], [0, 0, 2.88]]}, {"site": "Si3", "mean": 2.68, "tensor": [[2.7, 0, 0], [0, 2.7, 0], [0, 0, 2.63]]}, {"site": "Si4", "mean": 2.68, "tensor": [[2.71, 0, 0], [0, 2.71, 0], [0, 0, 2.63]]}, {"site": "Si5", "mean": 2.68, "tensor": [[2.71, 0, 0], [0, 2.71, 0], [0, 0, 2.63]]}, {"site": "Si6", "mean": 2.68, "tensor": [[2.71, 0, 0], [0, 2.71, 0], [0, 0, 2.63]]}, {"site": "Si7", "mean": 2.68, "tensor": [[2.71, 0, 0], [0, 2.71, 0], [0, 0, 2.63]]}, {"site": "Si8", "mean": 2.68, "tensor": [[2.71, 0, 0], [0, 2.71, 0], [0, 0, 2.63]]}, {"site": "Si9", "mean": 2.75, "tensor": [[2.73, 0, 0], [0, 2.73, 0], [0, 0, 2.8]]}, {"site": "Si10", "mean": 2.77, "tensor": [[2.71, 0, 0], [0, 2.71, 0], [0, 0, 2.88]]}, {"site": "Si11", "mean": 2.75, "tensor": [[2.73, 0, 0], [0, 2.73, 0], [0, 0, 2.79]]}, {"site": "Si12", "mean": 2.77, "tensor": [[2.71, 0, 0], [0, 2.71, 0], [0, 0, 2.89]]}, {"site": "Si13", "mean": 2.75, "tensor": [[2.73, 0, 0], [0, 2.73, 0], [0, 0, 2.79]]}, {"site": "Si14", "mean": 2.77, "tensor": [[2.71, 0, 0], [0, 2.71, 0], [0, 0, 2.89]]}, {"site": "Si15", "mean": 2.75, "tensor": [[2.73, 0, 0], [0, 2.73, 0], [0, 0, 2.79]]}, {"site": "Si16", "mean": 2.75, "tensor": [[2.73, 0, 0], [0, 2.73, 0], [0, 0, 2.79]]}, {"site": "Si17", "mean": 2.77, "tensor": [[2.71, 0, 0], [0, 2.71, 0], [0, 0, 2.89]]}, {"site": "Si18", "mean": 2.75, "tensor": [[2.73, 0, 0], [0, 2.73, 0], [0, 0, 2.79]]}, {"site": "Si19", "mean": 2.77, "tensor": [[2.71, 0, 0], [0, 2.71, 0], [0, 0, 2.89]]}, {"site": "C1", "mean": -2.74, "tensor": [[-2.7, 0, 0], [0, -2.7, 0], [0, 0, -2.81]]}, {"site": "C2", "mean": -2.73, "tensor": [[-2.72, 0, 0], [0, -2.72, 0], [0, 0, -2.76]]}, {"site": "C3", "mean": -2.73, "tensor": [[-2.73, 0, 0], [0, -2.73, 0], [0, 0, -2.72]]}, {"site": "C4", "mean": -2.73, "tensor": [[-2.73, 0, 0], [0, -2.73, 0], [0, 0, -2.72]]}, {"site": "C5", "mean": -2.73, "tensor": [[-2.73, 0, 0], [0, -2.73, 0], [0, 0, -2.72]]}, {"site": "C6", "mean": -2.73, "tensor": [[-2.73, 0, 0], [0, -2.73, 0], [0, 0, -2.72]]}, {"site": "C7", "mean": -2.73, "tensor": [[-2.73, 0, 0], [0, -2.73, 0], [0, 0, -2.72]]}, {"site": "C8", "mean": -2.73, "tensor": [[-2.73, 0, 0], [0, -2.73, 0], [0, 0, -2.72]]}, {"site": "C9", "mean": -2.74, "tensor": [[-2.7, 0, 0], [0, -2.7, 0], [0, 0, -2.82]]}, {"site": "C10", "mean": -2.73, "tensor": [[-2.72, 0, 0], [0, -2.72, 0], [0, 0, -2.76]]}, {"site": "C11", "mean": -2.74, "tensor": [[-2.7, 0, 0], [0, -2.7, 0], [0, 0, -2.81]]}, {"site": "C12", "mean": -2.73, "tensor": [[-2.72, 0, 0], [0, -2.72, 0], [0, 0, -2.76]]}, {"site": "C13", "mean": -2.74, "tensor": [[-2.7, 0, 0], [0, -2.7, 0], [0, 0, -2.81]]}, {"site": "C14", "mean": -2.73, "tensor": [[-2.72, 0, 0], [0, -2.72, 0], [0, 0, -2.76]]}, {"site": "C15", "mean": -2.75, "tensor": [[-2.73, 0, 0], [0, -2.73, 0], [0, 0, -2.79]]}, {"site": "C16", "mean": -2.74, "tensor": [[-2.7, 0, 0], [0, -2.7, 0], [0, 0, -2.81]]}, {"site": "C17", "mean": -2.73, "tensor": [[-2.72, 0, 0], [0, -2.72, 0], [0, 0, -2.76]]}, {"site": "C18", "mean": -2.74, "tensor": [[-2.7, 0, 0], [0, -2.7, 0], [0, 0, -2.81]]}, {"site": "C19", "mean": -2.73, "tensor": [[-2.72, 0, 0], [0, -2.72, 0], [0, 0, -2.76]]}]}, "measured": ["Measured on SiC (α): electronic permittivity 6.7 (from n squared).", "Measured on SiC (3C, F-43m): electronic permittivity 6.52 (300 K).", "Measured on SiC (α, wurtzite, P63mc): refractive index 2.65 (300 K).", "Measured on SiC (wurtzite, P63mc): refractive index 2.648 (at 589.5 nm).", "Measured on SiC (4H, P63mc): refractive index 2.698 (at 498 nm).", "Measured on SiC (6-layer polytype, P63mc): size of the birefringence 0.043 (at 589 nm, Thibault's sodium-light value)."], "structure": {"cell": {"a": 3.079, "c": 143.503}, "sites": [["Si", "3a", 0, 0, 0], ["Si", "3a", 0, 0, 0.0351], ["Si", "3a", 0, 0, 0.0877], ["Si", "3a", 0, 0, 0.1404], ["Si", "3a", 0, 0, 0.193], ["Si", "3a", 0, 0, 0.2456], ["Si", "3a", 0, 0, 0.2983], ["Si", "3a", 0, 0, 0.3509], ["Si", "3a", 0, 0, 0.4035], ["Si", "3a", 0, 0, 0.4386], ["Si", "3a", 0, 0, 0.5088], ["Si", "3a", 0, 0, 0.5439], ["Si", "3a", 0, 0, 0.614], ["Si", "3a", 0, 0, 0.6491], ["Si", "3a", 0, 0, 0.7193], ["Si", "3a", 0, 0, 0.7895], ["Si", "3a", 0, 0, 0.8246], ["Si", "3a", 0, 0, 0.8947], ["Si", "3a", 0, 0, 0.9298], ["C", "3a", 0, 0, 0.0132], ["C", "3a", 0, 0, 0.0483], ["C", "3a", 0, 0, 0.1009], ["C", "3a", 0, 0, 0.1535], ["C", "3a", 0, 0, 0.2062], ["C", "3a", 0, 0, 0.2588], ["C", "3a", 0, 0, 0.3115], ["C", "3a", 0, 0, 0.3641], ["C", "3a", 0, 0, 0.4167], ["C", "3a", 0, 0, 0.4518], ["C", "3a", 0, 0, 0.5219], ["C", "3a", 0, 0, 0.557], ["C", "3a", 0, 0, 0.6272], ["C", "3a", 0, 0, 0.6623], ["C", "3a", 0, 0, 0.7325], ["C", "3a", 0, 0, 0.8026], ["C", "3a", 0, 0, 0.8377], ["C", "3a", 0, 0, 0.9079], ["C", "3a", 0, 0, 0.943]], "relaxed_in": "r²SCAN", "starting_structure": "a calculated one from the Materials Project"}, "ground_state": {"method": "r²SCAN", "program": "dft", "energy_above_hull_meV_per_atom": 0, "magnetic_order": "none"}, "run_times": {"this_property": ["HSE06 single point (38 atoms, 25 k-points): 39 s on 16 vCPUs (Intel Xeon).", "HSE06 DFPT permittivity and Born charges with their ground state (38 atoms, 25 k-points, further k-points of its own for the field's response): 13 min on 32 vCPUs (Intel Xeon).", "Together these used 7.2 vCPU-hours."]}}